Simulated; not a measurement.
{"formula": "CaNi2GeP", "space_group": "I4mm", "property": "optical response and colour of a metal", "method": {"name": "r²SCAN", "program": "dft", "known_error": "In our tests on 21 metals, its reflectance near 633 nm missed the measured one by 4 percentage points in the median, but by 19 to 28 in copper, TiN and AuAl₂, and in an earlier test by 38 in VN."}, "notes": ["The spectrum is that of independent particles, without local fields or spin–orbit coupling. The free electrons' damping isn't calculated, but taken as 0.1 eV. The transitions between bands are smeared by 0.1 eV, and their lifetimes, which would smooth peaks and dips, are left out.", "A reflectance is a flat surface's at normal incidence, and the colour is that of its mirror reflection in daylight. They and ε are means over polarisations. The film is free-standing and has that mean ε, and the sunlight is AM1.5G. The sphere is far smaller than the wavelength, and a value for a range is a mean over photon energy. The dip is the lowest clear local minimum from 390 to 750 nm, and its place is only rough.", "The lowest plasmon is taken as the first energy at which ε₁ rises through zero with an ε₂ under 2, or under 5 if that zero is sharp. The strongest peak of energy loss can lie far higher. Over 8 eV ε₁ often grazes zero, so the plasmon can be many eV wide, and another zero could have counted. Its energy hasn't been tested against measurement."], "structure": {"cell": {"a": 3.965, "c": 9.684}, "sites": [["Ca", "2a", 0, 0, 0], ["Ni", "4b", 0, 0.5, 0.2408], ["Ge", "2a", 0, 0, 0.3714], ["P", "2a", 0, 0, 0.6308]], "relaxed_in": "r²SCAN", "starting_structure": "a calculated one, made by putting other elements into a structure from the Materials Project or the Crystallography Open Database and relaxing it with the learned potential PET-OMat"}, "values": {"unscreened_plasma_energy_of_free_electrons_eV": 4.7, "least_unscreened_plasma_energy_over_polarisations_eV": 4.47, "polarisation_of_plasmon_and_onset": "along c", "lowest_plasmon_eV": 16.84, "interband_onset_eV": null, "reflectance_percent": {"450 nm": 41, "550 nm": 37, "633 nm": 36, "650 nm": 36}, "permittivity_at_633_nm": {"ε1": 1.9, "ε2": 8.6}, "dip_in_reflectance": {"wavelength_nm": 630, "reflectance_percent": 36}, "interband_ε2": {"0.5 eV": 53, "0.75 eV": 28, "1 eV": 16, "1.25 eV": 14, "1.5 eV": 11, "2 eV": 8.7, "3 eV": 13, "5 eV": 6.2}, "colour_CIELAB": {"L*": 67, "a*": 2, "b*": -5, "C*": 5}, "sunlight_absorbed_by_an_opaque_piece_percent": 46, "daylight_through_a_10_nm_film_percent": 42, "width_of_hyperbolic_range_eV": 0.0, "absorption_of_a_small_sphere_in_water_um2_per_um3": {"400 to 700 nm": 18, "700 to 1350 nm": 9.9}, "mean_interband_ε2_from_800_to_2500_nm": 21}, "ground_state": {"method": "r²SCAN", "program": "dft", "energy_above_hull_meV_per_atom": 0, "magnetic_order": "none"}, "notes_on_the_results": {"notes": ["The free electrons' plasma energy is 4.70 eV (4.5 across c and 5.1 along c). The plasmon is given for light polarised along c, where the crystal conducts best. That polarisation's ε₁ first rises through zero at 1.90 eV, but with an ε₂ of 5.6 that is too damped to count as a plasmon. The lowest zero that is sharp, or has little loss, is the plasmon at 16.84 eV.", "Up to 8 eV, the mean ε₂ of the transitions between bands has a local peak of 13 at 2.9 eV. For light polarised along c, the ε₂ of the transitions between bands is already over 1 at 0.3 eV, the lowest energy that is looked at, so no onset is given. A clear window, in which it stays under 1 just above the plasmon, is looked for only where the plasmon lies under 5 eV.", "At 633 nm, depending on the polarisation, it reflects 38% across c and 31% along c, a contrast of 7 points.", "Between 0.5 and 5 eV, a small sphere of it in water absorbs with its most prominent peak at 1.80 eV, where its cross-section for each volume is 24 μm² per μm³ and ε is −2.9 + 5.2i for the polarisation that absorbs most. By 5 eV that cross-section has risen further, to 51. The sphere's plasmon needs ε₁ near −3.5 and a small ε₂.", "From 6.61 eV to 7.67 eV, ε₁ is negative for one polarisation and positive for another, and that is the widest of several such stretches. But to count as hyperbolic it has to be larger in size than ε₂ in both, and no such range is 0.05 eV wide. Within that stretch it comes nearest at 7.22 eV, where ε is 1.5 + 6.8i across c and −1.8 + 8.1i along c."]}, "run_times": {"this_property": ["r²SCAN single point with independent-particle optics (5 atoms, 864 k-points, 39 empty bands): 8.9 min on 4 vCPUs (AMD EPYC)."]}}